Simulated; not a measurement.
{"formula": "CsAgCl2", "space_group": "Cmcm", "property": "phonon spectrum", "method": {"name": "harmonic phonons by finite displacements in r²SCAN+rVV10", "program": "The DFT code for the forces and phonopy 4.13 for the interpolation, with our own scripts for the force constants and sums", "known_error": "In our tests of r²SCAN on insulators without moments, the highest optical frequency at Γ, without any longitudinal shift, was typically 1.3% from the measured one (91 crystals) and the entropy at 298 K 1.2% (62), with nine in ten within about 6 and 4%, but one soft polar mode was 30% too low."}, "notes": ["The force constants are from frozen waves at 6 distinct wavevectors, on a superlattice that is at least 8 Å across.", "The LO–TO splitting is from Born charges and ε∞ found by perturbation theory with r²SCAN.", "The optical frequencies at Γ are without the shift of the longitudinal modes.", "On a superlattice under 10 Å across the displacements may be off by 5% or more, since it has few of the long waves on which they rest.", "The sums over the modes are given whether or not the crystal survives to each temperature, and leave out anharmonicity and thermal expansion.", "An instability between the calculated wavevectors could be missed, as could a weak one to a uniform strain.", "The Debye temperature is that of a Debye spectrum with the same mean frequency, and can lie far from the usual one, which rests on the sound waves.", "The dispersion's lines are in the reciprocal axes of the conventional cell, and run from Γ up to the wave that doubles the primitive cell. A point with * is interpolated, which is least sure for the lowest branches, and can make a real mode imaginary. At ζ = 0 the longitudinal modes have their shift for that direction. On a superlattice under 10 Å across, a low mode with * can be off by half or more, as one was in our test of HfVGe.", "Wavevectors q are in the reciprocal axes of the conventional cell. After ≡ comes the shortest equivalent one.", "The remaining notes are on the crystal's structure and ground state.", "r²SCAN+rVV10 puts Cu's and Ag's filled d levels too high, so such a compound's gap is typically 1 to 2 eV too narrow, and can close."], "structure": {"cell": {"a": 4.348, "b": 19.109, "c": 5.576}, "sites": [["Cs", "4c", 0, 0.0838, 0.25], ["Ag", "4c", 0, 0.3007, 0.25], ["Cl", "4c", 0, 0.4325, 0.25], ["Cl", "4c", 0, 0.724, 0.25]], "relaxed_in": "r²SCAN+rVV10", "starting_structure": "a measured one from the Crystallography Open Database"}, "values": {"has_imaginary_modes": false, "highest_frequency_cm-1": 224, "optical_frequencies_at_gamma_cm-1": [32, 41, 41, 42, 45, 50, 50, 71, 78, 84, 94, 94, 117, 122, 147, 156, 157, 184, 195, 205, 220], "highest_longitudinal_frequency_at_gamma_cm-1": 224, "frequencies_at_zone_boundary_cm-1": {"q = (1, 0, 0) ≡ (0, 1, 0)": [19, 20, 22, 31, 45, 46, 48, 48, 48, 53, 66, 69, 86, 93, 99, 106, 128, 148, 157, 176, 184, 195, 220, 223], "q = (0, 0, 1/2)": [33, 33, 37, 37, 53, 53, 53, 53, 68, 68, 81, 81, 87, 87, 105, 105, 140, 140, 173, 173, 177, 177, 213, 213], "q = (1/2, 1/2, 0)": [34, 37, 40, 40, 47, 53, 54, 57, 61, 64, 74, 81, 101, 104, 117, 119, 150, 151, 154, 154, 198, 204, 208, 216], "q = (1/2, 1/2, 1/2)": [36, 36, 45, 45, 49, 49, 57, 57, 60, 60, 80, 80, 94, 94, 104, 104, 113, 113, 157, 157, 207, 207, 219, 219], "q = (1, 0, 1/2) ≡ (0, 1, 1/2)": [37, 37, 43, 43, 54, 54, 54, 54, 66, 66, 76, 76, 86, 86, 111, 111, 129, 129, 177, 177, 177, 177, 215, 215]}, "dispersion_cm-1": {"(ζ, 0, 0)": {"ζ = 0": [0, 0, 0, 32, 41, 41, 42, 45, 49, 50, 71, 78, 84, 94, 114, 117, 122, 147, 156, 184, 191, 195, 205, 220], "ζ = 1/4*": [27, 28, 29, 39, 43, 51, 53, 53, 59, 60, 64, 74, 95, 99, 119, 121, 125, 150, 154, 175, 195, 198, 207, 216], "ζ = 1/2*": [35, 37, 40, 40, 47, 54, 55, 58, 61, 64, 74, 81, 101, 104, 117, 119, 150, 151, 154, 154, 198, 204, 208, 216], "ζ = 3/4*": [20, 31, 34, 36, 46, 49, 50, 55, 60, 63, 67, 69, 97, 104, 110, 111, 131, 149, 161, 175, 189, 201, 209, 216], "ζ = 1": [19, 20, 22, 31, 45, 46, 48, 48, 48, 53, 66, 69, 86, 93, 99, 106, 128, 148, 157, 176, 184, 195, 220, 223]}, "(0, ζ, 0)": {"ζ = 0": [0, 0, 0, 32, 41, 41, 42, 45, 49, 50, 78, 80, 84, 94, 95, 117, 122, 147, 157, 175, 184, 195, 220, 224], "ζ = 1/4*": [5, 6, 14, 31, 38, 41, 43, 46, 49, 50, 76, 79, 84, 94, 94, 115, 123, 147, 157, 175, 184, 195, 220, 224], "ζ = 1/2*": [10, 13, 27, 28, 35, 43, 45, 49, 50, 51, 71, 77, 85, 94, 96, 111, 126, 147, 157, 176, 184, 195, 220, 224], "ζ = 3/4*": [15, 18, 25, 32, 39, 44, 47, 48, 49, 55, 66, 73, 85, 93, 98, 108, 127, 148, 157, 176, 184, 195, 220, 223], "ζ = 1": [19, 20, 22, 31, 45, 46, 48, 48, 48, 53, 66, 69, 86, 93, 99, 106, 128, 148, 157, 176, 184, 195, 220, 223]}, "(0, 0, ζ)": {"ζ = 0": [0, 0, 0, 32, 41, 41, 42, 45, 49, 50, 71, 78, 84, 95, 117, 122, 147, 156, 157, 158, 184, 195, 205, 220], "ζ = 1/8*": [10, 12, 22, 35, 42, 42, 44, 45, 51, 53, 72, 79, 84, 94, 114, 121, 147, 154, 159, 160, 181, 193, 206, 219], "ζ = 1/4*": [19, 23, 38, 42, 43, 45, 47, 49, 53, 61, 74, 80, 84, 92, 107, 118, 145, 149, 163, 165, 178, 190, 209, 218], "ζ = 3/8*": [27, 31, 37, 40, 49, 50, 53, 54, 60, 67, 78, 81, 85, 90, 104, 112, 141, 142, 170, 170, 175, 184, 211, 215], "ζ = 1/2": [33, 33, 37, 37, 53, 53, 53, 53, 68, 68, 81, 81, 87, 87, 105, 105, 140, 140, 173, 173, 177, 177, 213, 213]}}, "density_of_states": {"bin_width_cm-1": 20, "percent_of_modes": [1, 11, 25, 13, 6, 12, 4, 7, 4, 4, 12, 0]}, "mean_frequency_cm-1": 102, "mean_frequency_by_element_cm-1": {"Cs": 56, "Ag": 68, "Cl": 141}, "debye_temperature_of_the_mean_frequency_K": 195, "widest_gap_cm-1": 0, "zero_point_energy_meV_per_atom": 18.9, "vibrational_free_energy_meV_per_atom": {"50 K": 17, "100 K": 8, "200 K": -24, "298 K": -68, "600 K": -248, "1000 K": -545}, "vibrational_entropy_J_per_K_mol_atoms": {"50 K": 10.7, "100 K": 22.8, "200 K": 38.2, "298 K": 47.7, "600 K": 64.9, "1000 K": 77.6}, "isochoric_heat_capacity_J_per_K_mol_atoms": {"50 K": 14.0, "100 K": 20.3, "200 K": 23.6, "298 K": 24.3, "600 K": 24.8, "1000 K": 24.9}, "isochoric_specific_heat_at_298_K_J_per_g_K": 0.312, "mean_on_site_force_constant_N_per_m": {"Cs": 28, "Ag": 44, "Cl": 47}, "rms_displacement_along_one_axis_at_298_K_Å": {"Cs": 0.162, "Ag": 0.182, "Cl": 0.161}, "rms_displacement_along_one_axis_at_0_K_Å": {"Cs": 0.051, "Ag": 0.056, "Cl": 0.065}, "rms_displacement_by_axis_at_298_K_Å": {"Cs": {"a": 0.15, "b": 0.168, "c": 0.167}, "Ag": {"a": 0.204, "b": 0.158, "c": 0.182}, "Cl": {"a": 0.164, "b": 0.164, "c": 0.154}}}, "ground_state": {"method": "r²SCAN+rVV10", "program": "dft", "energy_above_hull_meV_per_atom": 0, "magnetic_order": "none"}, "notes_on_the_results": {"notes": ["The zone's boundary is listed only where a wave doubles the cell. The softest mode there has 78% of its kinetic energy on Cs and 18% on Cl, and moves the atoms mostly along c. Cs moves furthest.", "The spectrum has no gap wider than 6 cm⁻¹."]}, "run_times": {"this_property": ["r²SCAN+rVV10 single point, 9 runs (8 atoms, 96 k-points): 15 to 24 s each on 4 vCPUs (AMD EPYC), summing to 3.0 min.", "r²SCAN+rVV10 single point, 26 runs (16 atoms, 48 k-points): 11 to 15 s each on 16 vCPUs (AMD EPYC), summing to 5.8 min.", "r²SCAN DFPT permittivity and Born charges with their ground state (8 atoms, 40 k-points, further k-points of its own for the field's response): 31 s on 4 vCPUs (AMD EPYC).", "phonopy, phonon spectrum and thermal properties from given force constants (8 atoms): 3 s on 4 vCPUs (Intel Xeon).", "phonopy, phonon density of states from given force constants (8 atoms): 2 s on 4 vCPUs (Intel Xeon).", "phonopy, phonon dispersion from given force constants (8 atoms): 1 s on 4 vCPUs (Intel Xeon).", "Together these used 1.8 vCPU-hours."]}}